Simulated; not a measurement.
{"formula": "CsPH2", "space_group": "Imm2", "property": "band gap under pressure", "method": {"name": "r²SCAN+rVV10, from cells of slightly less and more volume with the shape and atoms relaxed, at 0 K", "program": "dft", "known_error": "In our tests of r²SCAN on nine mostly stiff crystals without moments, the gap's dE/d ln V was on average 1.0 eV from the measured one and its dE/dP 7 meV per GPa, though a soft crystal's error per GPa can be many times that."}, "notes": ["The remaining notes are on the crystal's structure and ground state.", "The gap in r²SCAN+rVV10 is typically 20 to 30% too narrow, by our tests."], "caution": "Some of these results are doubtful; see the notes after them.", "structure": {"cell": {"a": 4.601, "b": 5.933, "c": 7.538}, "sites": [["Cs", "2a", 0, 0, 0], ["P", "2a", 0, 0, 0.482], ["H", "4c", 0.2249, 0, 0.6127]], "relaxed_in": "r²SCAN+rVV10", "starting_structure": "a calculated one from the Alexandria database"}, "values": {"gap_slope_with_pressure_meV_per_GPa": -205, "gap_slope_with_log_volume_eV": 2.17, "least_direct_gap_slope_with_log_volume_eV": 2.51, "hydrostatic_bulk_modulus_GPa": 10.6}, "ground_state": {"method": "r²SCAN+rVV10", "program": "dft", "energy_above_hull_meV_per_atom": 27, "band_gap_eV": 2.03, "magnetic_order": "none"}, "notes_on_the_results": {"notes": ["With 2% less and more volume (steps of 0.02 in ln V), and the shape and atoms relaxed, the pressure changes by +0.22 and −0.20 GPa, which is a bulk modulus of 10.6 GPa. Each 1% of volume changes a by 0.59%, b by 0.10% and c by 0.31%.", "The r²SCAN+rVV10 gap changes by −45 meV when squeezed and by +42 meV when stretched, so dE/d ln V is 2.17 eV and dE/dP is −204.6 meV per GPa.", "The least direct gap changes by −51 meV when squeezed and by +49 meV when stretched, so its dE/d ln V is 2.51 eV and its dE/dP is −236.9 meV per GPa.", "In this method a strain lowers the structure's energy, so it is mechanically unstable, and these results are for it with its symmetry kept.", "The remaining notes are on the crystal's structure and ground state.", "The crystal lies 27 meV per atom above another structure of this formula, one from our own calculations in space group P2_1."]}, "run_times": {"this_property": ["r²SCAN+rVV10 relaxation in a fixed cell, 6 runs (4 atoms, 384 k-points): from 11 s (2 steps) to 17 s (4 steps) on 4 vCPUs (Intel Xeon), summing to 90 s.", "r²SCAN+rVV10 single point with band energies, 3 runs (4 atoms, bands at 54 k-points): from 7 s (96 k-points) to 7 s (75 k-points) on 4 vCPUs (Intel Xeon), summing to 21 s.", "Together these used 7.4 vCPU-minutes."]}}